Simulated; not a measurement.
{"formula": "SmNiGa2", "space_group": "Cmmm", "property": "Raman spectrum", "method": {"name": "harmonic modes at Γ, from force constants by perturbation theory in r²SCAN", "program": "Our DFT code, with our own scripts for the modes and their symmetries", "known_error": "In our tests on 8 metals, half of 23 measured Raman lines were met within 2.1%, but three were 13 to 15% off."}, "notes": ["The lines' areas aren't calculated.", "The k-points can move a metal's low modes far: in our tests a denser mesh raised one by half in one metal, and made a large imaginary one real in another.", "Our tests of these vibrations against measurement had no crystal with a partly filled 4f shell in the core.", "The remaining notes are on the crystal's structure and ground state.", "Sm is calculated as trivalent, with its 4f electrons held in the core, so their moment and levels are left out. Its PAW file is pslibrary's, regenerated with an added f projector that was set by agreement with VASP."], "caution": "Some of these results are doubtful; see the notes after them.", "values": {"lines_allowed_by_symmetry": 9, "strongest_line_cm-1": null, "strongest_line_percent_of_area": null, "strongest_line_efficiency_1e-9_per_cm_per_sr": null, "total_efficiency_1e-9_per_cm_per_sr": null, "lines": [{"frequency_cm-1": 74, "symmetry": "B3g", "kinetic_energy_and_motion": "Sm 66%, Ga 34%"}, {"frequency_cm-1": 89, "symmetry": "B1g", "kinetic_energy_and_motion": "Sm 97%"}, {"frequency_cm-1": 104, "symmetry": "Ag", "kinetic_energy_and_motion": "Sm 100%"}, {"frequency_cm-1": 125, "symmetry": "B3g", "kinetic_energy_and_motion": "Ga 66%, Sm 34%"}, {"frequency_cm-1": 162, "symmetry": "B1g", "kinetic_energy_and_motion": "Ni 99%"}, {"frequency_cm-1": 169, "symmetry": "B3g", "kinetic_energy_and_motion": "Ni 100%"}, {"frequency_cm-1": 194, "symmetry": "Ag", "kinetic_energy_and_motion": "Ga 72%, Ni 27%"}, {"frequency_cm-1": 233, "symmetry": "B1g", "kinetic_energy_and_motion": "Ga 97%"}, {"frequency_cm-1": 276, "symmetry": "Ag", "kinetic_energy_and_motion": "Ni 73%, Ga 27%"}], "optical_modes_by_where_symmetry_allows_them": {"Raman": "3Ag + 3B1g + 3B3g", "infrared": "4B1u + 4B2u + 4B3u"}}, "structure": {"cell": {"a": 4.137, "b": 17.349, "c": 4.1}, "sites": [["Sm", "4i", 0, 0.358, 0], ["Ni", "4j", 0, 0.0733, 0.5], ["Ga", "2a", 0, 0, 0], ["Ga", "2c", 0.5, 0, 0.5], ["Ga", "4j", 0, 0.2093, 0.5]], "relaxed_in": "r²SCAN", "starting_structure": "a calculated one from the Materials Project"}, "ground_state": {"method": "r²SCAN", "program": "our DFT code", "energy_above_hull_meV_per_atom": 0, "magnetic_order_without_4f_moments": "none"}, "notes_on_the_results": {"notes": ["In r²SCAN the crystal has no gap, so any laser would be in resonance.", "A separate calculation of its harmonic spectrum, by frozen waves, found no imaginary mode at its own wavevectors.", "The remaining notes are on the crystal's structure and ground state.", "Learned potentials relaxed some other structures of this formula and put them higher, and DFT didn't calculate them, so one may still be lower."]}, "run_times": {"this_property": ["Our DFT code, r²SCAN DFPT Γ-point phonons with their ground state (8 atoms, 576 k-points): 18 min on 16 vCPUs (Intel Xeon)."]}}